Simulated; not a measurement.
{"formula": "RaCeO3", "space_group": "Imma", "property": "refractive index and optical absorption", "method": {"name": "r²SCAN by independent particles, moved to HSE06's gap, without excitons, local fields, phonons or spin–orbit coupling", "program": "dft", "known_error": "In our tests on 54 crystals with direct gaps over 1.2 eV, it missed the refractive index measured below the gap by 3% on average, while Abbe numbers were about a quarter too high, and absorption near the edge was often only half the measured."}, "notes": ["r²SCAN misplaces the f levels of Ce, so the transitions from or to them are unreliable.", "The onsets share the error of HSE06's gap. In our three tests on gaps that end in an empty f level, HSE06 without spin–orbit coupling lay 0 to 1.1 eV above the measured optical gap.", "The remaining notes are on the crystal's structure and ground state.", "Nearly all the compounds of Ra from which the hull is built are copies of like elements' compounds, so a missing competing phase is likelier than usual.", "The gap in r²SCAN is typically 20 to 30% too narrow, by our tests.", "With spin–orbit coupling a gap in r²SCAN is usually too narrow, so it needn't be nearer the real one than the gap without."], "caution": "Some of these results are doubtful; see the notes after them.", "structure": {"cell": {"a": 6.295, "b": 8.888, "c": 6.346}, "sites": [["Ra", "4e", 0, 0.25, 0.4957], ["Ce", "4a", 0, 0, 0], ["O", "4e", 0, 0.25, 0.9398], ["O", "8g", 0.25, 0.0327, 0.25]], "relaxed_in": "r²SCAN", "starting_structure": "a guess, made by putting other elements into another crystal's structure, with its cell estimated from like compounds, by learned potentials and a fit to DFT's volumes"}, "values": {"refractive_index_at_long_wavelengths": 2.07, "electronic_permittivity": 4.28, "refractive_index_at_589_nm": 2.13, "refractive_index_at_589_nm_by_polarisation": {"along a": 2.12, "along b": 2.13, "along c": 2.14}, "birefringence_at_long_wavelengths": 0.015, "birefringence_at_589_nm": 0.017, "abbe_number": 26, "onset_of_direct_absorption_at_1_per_μm_eV": 4.47, "onset_above_band_gap_eV": 0.38, "onset_of_direct_absorption_at_10_per_μm_eV": 4.64, "direct_absorption_at_589_nm_per_μm": 0, "efficiency_of_an_ideal_solar_cell_0.5_μm_thick_by_direct_absorption_percent": 0.0}, "ground_state": {"method": "r²SCAN", "program": "dft", "energy_above_hull_meV_per_atom": 0, "magnetic_order": "none"}, "notes_on_the_results": {"notes": ["Every transition is moved up by 1.62 eV, which makes the least direct gap 4.09 eV, as in HSE06. That is also its band gap.", "The transition across r²SCAN's least direct gap, at Γ, is forbidden or nearly so: its Kane energy 2|p|²/m is under 0.01 eV. The first transition at that point whose mean Kane energy is 1 eV or more lies 0.73 eV higher.", "Direct absorption that is under 1 per μm, but can still matter in a thick piece, begins at the least direct gap of 4.09 eV.", "The polarisations' onsets lie close together: their spread, from where one reaches 1 per μm to where all do, is 0.04 eV.", "Up to 11 eV, the mean ε₂, smoothed by 0.1 eV, has peaks of 3.4 at 4.9 eV, 6.3 at 5.6 eV and 6.6 at 9.3 eV.", "Spin–orbit coupling, which is left out, narrows the least direct gap by 0.33 eV, and may move the onsets by as much."]}, "run_times": {"this_property": ["HSE06 single point (10 atoms, 4×4×4 k-mesh): 53 s on 16 vCPUs (Intel Xeon).", "r²SCAN single point with independent-particle optics, 2 runs (10 atoms, 5×5×5 k-mesh): 27 s (1 k-point for the optics, 50 empty bands) and 5.0 min (70 empty bands, k·p interpolation between the k-points) on 4 vCPUs (Intel Xeon).", "Together these used 36 vCPU-minutes."]}}